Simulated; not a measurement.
{"formula": "CuPtF6", "space_group": "P-1", "property": "electronic permittivity and Born charges", "method": {"name": "HSE06 perturbation theory, with the ions held, on the structure from r²SCAN, in its magnetic order", "program": "dft", "known_error": "In our tests of HSE06 on 15 magnetic insulators, beside four in which it gave no value or didn't finish, the electronic permittivity was typically 6% from the measured one, and no crystal's mean error was much over 10%, except in two compounds of Eu, whose values were 20 and 51% too high."}, "notes": ["The indices and the reflectance, at normal incidence, hold well below the gap and above the vibrations, and the polarisability is by Clausius and Mossotti's relation. A single permittivity is a mean over directions, and the single index and the reflectance follow from the mean electronic permittivity. The principal indices are listed lowest first, and the birefringence is their spread.", "Tensors have x along a and y in the plane of a and b, and a Born tensor is that of the atom at its site's listed position, with a row for each direction of the field. An element's sites are numbered in the structure's order.", "The structure's stability wasn't tested in HSE06.", "The values leave out spin–orbit coupling.", "The remaining notes are on the crystal's structure and ground state.", "A measured crystal that otherwise matches it is reported with a distortion to a lower symmetry, which the calculated one lacks.", "r²SCAN can choose the wrong magnetic order, or give one to a crystal that really has none."], "caution": "Some of these results are doubtful; see the notes after them.", "values": {"electronic_permittivity": 2.95, "refractive_index": 1.72, "principal_refractive_indices": [1.697, 1.709, 1.745], "birefringence": 0.048, "reflectance_below_the_gap": 0.07, "electronic_polarisability_Å3_per_formula_unit": 9.09, "electronic_permittivity_tensor": [[2.92, 0, 0], [0, 2.88, -0.01], [0, -0.01, 3.04]], "born_charges_e": [{"site": "Cu", "mean": 2.61, "tensor": [[2.59, 0.4, -0.11], [-0.52, 2.35, 0.04], [-0.16, -0.08, 2.88]]}, {"site": "Pt", "mean": 3.34, "tensor": [[3.32, -0.42, -0.01], [0.39, 3.31, 0], [0.02, 0.01, 3.39]]}, {"site": "F1", "mean": -0.99, "tensor": [[-1.01, 0.45, 0.67], [0.52, -0.86, -0.56], [0.67, -0.53, -1.1]]}, {"site": "F2", "mean": -0.99, "tensor": [[-0.54, -0.21, 0.15], [-0.21, -1.4, 0.79], [0.16, 0.76, -1.02]]}, {"site": "F3", "mean": -1.0, "tensor": [[-1.41, -0.23, -0.76], [-0.25, -0.57, -0.24], [-0.77, -0.19, -1.01]]}]}, "structure": {"cell": {"a": 4.884, "b": 4.945, "c": 5.307, "alpha": 92.22, "beta": 114.72, "gamma": 119.22}, "sites": [["Cu", "1a", 0, 0, 0], ["Pt", "1g", 0, 0.5, 0.5], ["F", "2i", 0.1501, 0.9017, 0.7515], ["F", "2i", 0.1541, 0.7447, 0.2542], ["F", "2i", 0.4832, 0.5944, 0.7445]], "relaxed_in": "r²SCAN", "starting_structure": "a calculated one from the Alexandria database"}, "ground_state": {"method": "r²SCAN", "program": "dft", "energy_above_hull_meV_per_atom": 0, "magnetic_order": "ferromagnetic", "kind_of_order_is_decided_in_this_method": false}, "notes_on_the_results": {"notes": ["Where the gap without exact exchange is narrow or closed, as it is here, HSE06's electronic permittivity can be far off.", "The remaining notes are on the crystal's structure and ground state.", "The crystal's relaxation began in space group R-3 with 8 atoms in the primitive cell, and didn't keep that symmetry.", "The magnetic order is undecided, since the lowest states are too close to rank with confidence.", "Without a U, the gap in r²SCAN of a compound with moments on an open d shell can be several times too narrow."]}, "run_times": {"this_property": ["HSE06 single point (8 atoms, 100 k-points, spin-polarised): 56 s on 16 vCPUs (Intel Xeon).", "HSE06 DFPT permittivity and Born charges with their ground state (8 atoms, 100 k-points, further k-points of its own for the field's response, spin-polarised): 9.4 min on 16 vCPUs (Intel Xeon).", "Together these used 2.7 vCPU-hours."]}}